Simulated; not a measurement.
{"formula": "Lu2Ru2O7", "space_group": "Fd-3m", "property": "pair of antisites", "of": {"defect": "Lu and Ru on each other's sites", "charge": 0}, "method": {"name": "r²SCAN supercell, relaxed in a fixed cell", "program": "dft", "known_error": "It wasn't checked against measurement; in seven tests a larger cell changed it by up to 0.34 eV, and may change it by more where the two atoms aren't neighbours or leave their sites."}, "notes": ["Two nearby atoms of unlike elements, from among Lu and Ru, were exchanged in an antiferromagnetic supercell of 88 atoms that repeats every 10.1 Å, and all atoms were relaxed in the fixed cell.", "Only the neutral defect was calculated, though in a crystal with a gap a charged one may cost less.", "The remaining notes are on the crystal's structure and ground state.", "r²SCAN can choose the wrong magnetic order, or give one to a crystal that really has none."], "caution": "The crystal's structure or ground state is in some doubt; see the notes after the results.", "structure": {"origin_choice": 2, "cell": {"a": 10.051}, "sites": [["Lu", "16c", 0, 0, 0], ["Ru", "16d", 0.5, 0.5, 0.5], ["O", "8a", 0.125, 0.125, 0.125], ["O", "48f", 0.4111, 0.125, 0.125]], "relaxed_in": "r²SCAN", "starting_structure": "a calculated one from the Materials Project"}, "values": {"energy_to_exchange_two_nearby_atoms_eV": 3.08}, "ground_state": {"method": "r²SCAN", "program": "dft", "energy_above_hull_meV_per_atom": 0, "magnetic_order": "antiferromagnetic", "kind_of_order_is_decided_in_this_method": false}, "notes_on_the_results": {"notes": ["The cheapest pair is Lu–Ru (3.56 Å), whose exchange takes 3.08 eV.", "The mean distance to the atoms that were nearest to each site goes from 2.35 to 2.27 Å with Ru on Lu's site (8 O, which end at 1.99 to 2.89 Å) and from 1.99 to 2.17 Å with Lu on Ru's site (6 O). The distances that shorten by 0.4 Å or more, to under 3.6 Å, are 4 O–O from 3.57 to 3.11 Å and 2 O–O from 4.07 to 3.42 Å.", "The exchanged atoms' moments: Ru −1.2 μB, against −1.2 on its own site. Each is counted in a sphere whose size follows the atom's shortest bond, so part of a change can come from that. The crystal's gap in r²SCAN is 0.12 eV, and the swap leaves no level deep in it, and no free electrons or holes.", "A learned potential (PET-OMat) gave DFT its first guesses. It also pushed the atoms around this pair to look for other minima, and the lowest that it reached in that way led DFT to a higher form. Also relaxed: Lu–Ru (3.54 Å), 0.06 eV higher; Lu–Ru (3.56 Å) from a pushed guess, 0.34 eV higher.", "The remaining notes are on the crystal's structure and ground state.", "The magnetic order is undecided, since the states that were compared may fill their orbitals differently.", "In its magnetic order, a distortion shifts atoms by up to 0.02 Å, which is averaged out in the structure that is given.", "Without a U, the gap in r²SCAN of a compound with moments on an open d shell can be several times too narrow.", "The ground state leaves out spin–orbit coupling, which is strong on Ru, and can change or remove the moments, and with them the order and any gap."]}, "run_times": {"this_property": ["The learned potential PET-OMat, relaxations of a supercell with an antisite pair (88 atoms, 2 defect positions): 64 s on 16 vCPUs (Intel Xeon).", "r²SCAN relaxation in a fixed cell, 4 runs (88 atoms, 16 k-points, spin-polarised): from 3.7 min (5 steps) to 7.6 min (10 steps) on 16 vCPUs (AMD EPYC), summing to 21 min.", "r²SCAN single point, 9 runs (spin-polarised): from 17 s (44 atoms, 32 k-points) to 5.9 min (88 atoms, 36 k-points) on 16 vCPUs (AMD EPYC), summing to 27 min.", "Together these used 13 vCPU-hours.", "Its runs, timed or not, include those on the perfect crystal."]}}